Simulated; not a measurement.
{"formula": "Rh2O3", "space_group": "R-3c", "property": "relaxed structure and ground state", "method": {"name": "PBE0", "program": "dft", "in_general": "The crystal is relaxed with density functional theory in a plane-wave PAW code, using PBE0, a hybrid functional with a quarter of exact exchange, with spin. DFT starts from a learned potential's guess (PET-MAD or PET-OMat) where that lies near the starting structure, and from the starting structure too where the guess goes far. A few collinear magnetic orders are tried wherever a moment survives, and the relaxation keeps the starting symmetry unless such an order lowers it. All this is at 0 K, for perfectly ordered crystals, without zero-point energy, spin–orbit coupling, a Hubbard U or long-range dispersion forces. Here r²SCAN relaxes each crystal first and searches its magnetic orders. PBE0 then relaxes it again on a coarser k-mesh, and its energy is corrected to the usual mesh by the change that r²SCAN shows between the two. In HSE06, where we tested it, that leaves an error of about 2 meV per atom in an insulator, and up to 20 in a metal. Where both functionals give a crystal no moments and a gap of over 0.15 eV, and r²SCAN shows that the coarser mesh displaces its structure, that is corrected in the same way."}, "values": {"volume_Å3_per_atom": 10.41, "density_g_per_cm3": 8.09, "formation_energy_eV_per_atom": -0.919, "band_gap_eV": 3.33, "least_direct_gap_eV": 3.5, "magnetic_order": "none"}, "structure": {"cell": {"a": 5.105, "c": 13.843}, "sites": [["Rh", "12c", 0, 0, 0.152], ["O", "18e", 0.2998, 0, 0.25]], "relaxed_in": "PBE0", "starting_structure": "a calculated one from the Materials Project", "before_relaxation": {"space_group": "R-3c", "cell": {"a": 5.143, "c": 13.887}, "sites": [["Rh", "12c", 0, 0, 0.1508], ["O", "18e", 0.2999, 0, 0.25]]}}, "notes_on_the_results": {"notes": ["Relaxed Rh₂O₃: space group R-3c, 10 atoms in the primitive cell, 10.41 Å³ per atom, 8.09 g/cm³", "Neighbours: Rh has 6 O (3 at 2.03 and 3 at 2.05 Å) [RhO₆ octahedron, angles 81 to 100°]. O has 4 Rh (2 at 2.03 and 2 at 2.05 Å). The shortest Rh–Rh distance is 2.71 Å.", "Formation energy: −0.919 eV per atom, from fcc Rh (space group Fm-3m) and O₂ molecules.", "Magnetism: no moments. No lower state with moments came from a search in r²SCAN, or from a start with high spins in PBE0.", "r²SCAN had relaxed the crystal to 10.58 Å³ per atom.", "Band gap (PBE0): 3.33 eV, indirect, from Γ to a point near k = (0, 0.43, 0.75). The least direct gap is 3.50 eV, at a point near k = (0, 0.17, 0.19). On this structure r²SCAN's gap is 1.01 eV, from Γ to the zone-boundary point k = (0, 0.5, 1), and its least direct gap is 1.21 eV. Here k is in the reciprocal axes of the conventional cell."]}, "run_times": {"this_calculation": ["r²SCAN single point, 5 runs (10 atoms): from 4 s (108 k-points) to 7 s (8×8×8 k-mesh) on 4 vCPUs (AMD EPYC), summing to 29 s.", "r²SCAN relaxation (10 atoms, 6×6×6 k-mesh, 6 steps): 8 s on 4 vCPUs (AMD EPYC).", "PBE0 single point, 2 runs (10 atoms, 108 k-points): 17 s and 31 s (spin-polarised) on 16 vCPUs.", "PBE0 single point, 2 runs (10 atoms, 108 k-points): 27 s (spin-polarised) and 44 s on 16 vCPUs (AMD EPYC).", "PBEsol+U single point (10 atoms, 3×3×3 k-mesh, spin-polarised): 4 s on 4 vCPUs (AMD EPYC).", "PBE0 relaxation (10 atoms, 108 k-points, 5 steps): 37 s on 16 vCPUs (Intel Xeon).", "r²SCAN single point with band energies, 3 runs (10 atoms, 108 k-points): from 4 s (bands at 19 k-points) to 5 s (bands at 65 k-points) on 4 vCPUs (AMD EPYC), summing to 13 s.", "PBE0 single point with band energies (10 atoms, 196 k-points, bands at 2 k-points): 15 s on 16 vCPUs (AMD EPYC).", "Together these used 49 vCPU-minutes."]}}